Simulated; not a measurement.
{"subject": "Si with Bi on 1.56% of the Si sites (7.7×10²⁰ cm⁻³)", "series": ["Dopants on 1.56% of the Si sites of Si (7.7×10²⁰ cm⁻³)", "Bi in Si"], "host": {"name": "Si", "space_group": "Fd-3m", "conventional_vectors_ang": {"a": [5.444, 0.0, 0.0], "b": [0.0, 5.444, 0.0], "c": [0.0, 0.0, 5.444]}, "about": "Its lattice was relaxed beforehand in our DFT code, with r²SCAN.", "conduction_edge_at": "0.83 of the way from Γ to X", "valence_edge_at": "Γ"}, "cell": {"about": "One neutral dopant in a periodic cell with the undoped lattice, so the dopants form an ordered array, all of them substitutional, with no pairs, clusters or compensating defects. It doesn't show whether so much can be dissolved, or how much of it would be active in a real sample. In particular, one neutral dopant can't form a negative DX centre by taking another's electron.", "formula": "Si63Bi", "nearest_dopants_apart_ang": 10.9, "vectors_ang": [[10.889, 0.0, 0.0], [0.0, 10.889, 0.0], [0.0, 0.0, 10.889]]}, "structure": {"method": "r²SCAN in VASP 6.6.1 (our patched build), on a k-mesh of 3×3×3, through Γ, with our own optimiser. PBEsol first relaxed 6 starts with no symmetry in a cell of 64 atoms: the dopant on its site, with its neighbours moved out or in, with a bond broken in either of two ways, and shaken. r²SCAN then relaxed the lowest few there, each with the symmetry that it nearly had, and the best once more with no symmetry and a bond stretched. A form with less symmetry is taken only if it's lower by about 0.03 eV. In r²SCAN, a dopant whose valence differs from the replaced atom's began with a moment, and unless one is given lost it, or was lower without it. A hybrid's own relaxation, which wasn't run, might trap a carrier that this leaves free.", "site": "Si site, beside 4 Si", "point_group": "-43m", "keeps_the_site's_symmetry": true, "dopant's_move_ang": 0.0, "bonds_ang": ["Si 2.621", "Si 2.621", "Si 2.621", "Si 2.621"], "the_replaced_atom's_bonds_ang": ["Si 2.357", "Si 2.357", "Si 2.357", "Si 2.357"], "atoms_near_the_dopant_ang": ["Bi 0.000 0.000 0.000", "Si 1.513 -1.513 1.513", "Si -1.513 -1.513 -1.513", "Si -1.513 1.513 1.513", "Si 1.513 1.513 -1.513", "Si 0.013 2.761 2.761", "Si -0.013 2.761 -2.761", "Si -0.013 -2.761 2.761", "Si 0.013 -2.761 -2.761", "Si 2.761 0.013 2.761", "Si 2.761 -0.013 -2.761", "Si 2.761 2.761 0.013", "Si 2.761 -2.761 -0.013", "Si -2.761 -0.013 2.761", "Si -2.761 0.013 -2.761", "Si -2.761 2.761 -0.013", "Si -2.761 -2.761 0.013"]}, "lattice_strain": {"method": "r²SCAN in VASP 6.6.1 (our patched build): the doped cell's stress, less the undoped cell's and corrected for the plane waves' cutoff and the forces left on its atoms, over the host's stiffness. This is the strain that would free the cell, to first order, averaged over the dopant's orientations. It includes the free carriers' own effect. The bands below are at the undoped lattice, and the gap's further change is the undoped host's under this strain, in r²SCAN.", "known_error": "Against measured lattices, for 17 dopants in Si, Ge, diamond, GaAs, GaSb and two oxides, the median error in the strain over the dopants' density was 0.25 Å³, or 9%, with every sign right, which passed our check. In those oxides, Nb's in SrTiO₃ was 1% too large, and Sn's in In₂O₃ 37% too small. It has no layered host.", "mean_linear_strain_percent": 0.354, "linear_strain_over_the_dopants'_density_ang3": 4.56, "gap's_further_change_eV": 0.018}, "bands": {"method": "Each method is a self-consistent run in VASP 6.6.1 (our patched build) on the structure above, with a Gaussian smearing of 0.08 eV and no spin–orbit coupling. Our own script unfolds its orbitals by projecting them on the host's Bloch states. A doped cell's band edge is where most of the weight of the host's edge state has gone, so the dopant's own states may lie in the gap beyond it. Where the dopant splits degenerate states, an edge or valley is the mean of those that fold onto one k-point of the cell. Changes are from the same cell with no dopant, and an edge's own shift is against the mean potential at the cores of the host's atoms beyond the dopant's neighbours. A share on an atom is that of the weight within all the atoms' spheres. Carriers count as free where over half of their orbital (or 35%, if that gives a whole number of them) lies on the host's few states nearest the edge, or nearly all on its nearest dozen, and the edge itself holds some. Two filled orbitals that share one such state evenly count as one. The plane waves reach 330 eV, with the PAW files Bi_d_GW and Si_GW. The undoped host's Fermi surface for that many carriers comes from fine k-meshes of its primitive cell, in the same method, at 0 K, and gives the rigid bands' values. The unfolded band's shift and slope at 4 pairs of k-points then give the values with the dopant, and those with the same carriers in a uniform background in its place. Those points lie away from the array's Bragg planes, on HSE06's surface for the nearest of 0.5, 1, 2 or 3 carriers in the cell. An ordered array also slows an orbital just by mixing in the host's states that it folds nearby, as a random alloy wouldn't. So the slope is divided by that which the same mixture of up to 14 of the nearest would have in the rigid bands. The Fermi level and the edges keep the array's repulsion between those states, except among nearly level ones, whose mean is taken. The optical mass is ne²/ε₀ωp², with ωp unscreened, so a measured plasma edge lies lower by about √ε∞. It has no enhancement by phonons. None of these functionals has the carriers' dynamical screening, which narrows a real doped crystal's gap, and only the hybrid has part of their exchange. The array folds host states near the conduction edge onto each other, and the dopant's self-consistent potential mixes them. The scattering potential is the root-mean-square matrix element between those that first become nearly level, about 0.04 eV from the edge and 0.58 Å⁻¹ apart, times the cell's volume. Where a second band is nearly level at the same wavevector, the mean includes the element with it too, which may be zero by symmetry. In the Born approximation the rate of scattering between them goes as its square. It isn't a mobility, and says nothing of scattering between other states. It's left out where the dopant mixes them strongly with further levels.", "known_error": "The masses missed our check against measured plasma energies: for 10 pairs of host and dopant, HSE06's median error was 32%, and the meta-GGAs' 19 to 34%. In HSE06, Mo in In₂O₃ got no mass, and counts as a miss. P in Ge was within 1%, Sn in In₂O₃ about 10% too light, C in GaAs 45% too heavy, and Nb in SrTiO₃ 65% too light. Two labs' masses for Al in ZnO themselves differ by a factor of 1.8. The rise of the absorption edge, or of the Fermi level over the valence edge, missed our check: for 10 donors in oxides and GaN, HSE06's was always above the measured one, by a median of 0.24 eV, or 82%, and the meta-GGAs' by 0.23 to 0.29 eV. It had the right order in 39 of the 41 pairs of one lab's samples that differ by over 0.05 eV. The gap's narrowing by carriers missed our check: for Si in β-Ga₂O₃ and Zn in GaAs, HSE06 gave only about 12% of that inferred from measurements, and the meta-GGAs about 5%. In our tests on F in ZnO and Al in Si, a cutoff of 620 eV with finer grids moved the meta-GGAs' change of gap, Fermi level and mass by at most 1%. For Al in 54 atoms of Si, a finer k-mesh moved HSE06's by 3%, 1% and under 1%. The array's shape matters. For 147 dopants in two shapes of cell, scaled to one concentration, r²SCAN's change of gap differed by a median of 0.012 eV (28% of it), and for one in ten by over 0.04 eV, or more than its own size. Between two shapes of cell, for 120 donors and acceptors in r²SCAN, the dopant's effect on the Fermi level differed by a median of 0.006 eV (2% of its depth), and for one in ten by over 0.04 eV (9%). Its effect on the mass differed by under 4% of the mass for nine in ten.", "HSE06, a screened hybrid": {"k_mesh": "2×2×2, shifted off Γ", "spin": "It was run without spin.", "outcome": "Each dopant gives 1 free electron to the host's conduction band, or 7.7×10²⁰ cm⁻³.", "undoped_gap_eV": 1.142, "gap_change_eV": -0.082, "conduction_edge": {"shift_eV": -0.099, "weight_kept_percent": 89, "on_the_dopant_percent": 6.1}, "valence_edge": {"shift_eV": -0.017, "weight_kept_percent": 98, "on_the_dopant_percent": 3.5}, "free_electrons": {"with_the_dopant": {"fermi_level_above_the_conduction_edge_eV": 0.226, "fermi_level_above_the_valence_edge_eV": 1.286, "optical_mass_in_electron_masses": 0.346, "unscreened_plasma_energy_eV": 1.76}, "undoped_in_a_uniform_background": {"gap_change_eV": -0.024, "fermi_level_above_the_conduction_edge_eV": 0.245, "optical_mass_in_electron_masses": 0.348, "unscreened_plasma_energy_eV": 1.75}, "undoped_with_rigid_bands": {"fermi_level_above_the_conduction_edge_eV": 0.243, "optical_mass_in_electron_masses": 0.35, "unscreened_plasma_energy_eV": 1.75, "states_at_the_fermi_level_per_eV_cm3": 5.8e+21}}, "band_at_the_fermi_surface": {"slope_over_the_undoped_band's": 1.01, "at_each_pair_of_k_points": [0.98, 0.98, 1.06, 1.01], "with_only_the_seven_nearest_put_down_to_the_array": 1.01, "with_the_array's_own_slowing": 0.83, "weight_kept_percent": 72, "on_the_dopant_percent": 7.8, "mostly_in_its_shell": "s", "on_the_replaced_atom_when_undoped_percent": 1.6}, "scattering_potential_for_electrons_eV_ang3": 42.0}, "r²SCAN, a meta-GGA": {"k_mesh": "6×6×6, shifted off Γ", "spin": "It was run without spin.", "outcome": "Each dopant gives 1 free electron to the host's conduction band, or 7.7×10²⁰ cm⁻³.", "undoped_gap_eV": 0.779, "gap_change_eV": -0.058, "conduction_edge": {"shift_eV": -0.083, "weight_kept_percent": 90, "on_the_dopant_percent": 5.5}, "valence_edge": {"shift_eV": -0.025, "weight_kept_percent": 98, "on_the_dopant_percent": 3.3}, "free_electrons": {"with_the_dopant": {"fermi_level_above_the_conduction_edge_eV": 0.221, "fermi_level_above_the_valence_edge_eV": 0.943, "optical_mass_in_electron_masses": 0.36, "unscreened_plasma_energy_eV": 1.72}, "undoped_in_a_uniform_background": {"gap_change_eV": -0.008, "fermi_level_above_the_conduction_edge_eV": 0.237, "optical_mass_in_electron_masses": 0.358, "unscreened_plasma_energy_eV": 1.73}, "undoped_with_rigid_bands": {"fermi_level_above_the_conduction_edge_eV": 0.237, "optical_mass_in_electron_masses": 0.358, "unscreened_plasma_energy_eV": 1.73, "states_at_the_fermi_level_per_eV_cm3": 6e+21}, "rigid_bands'_change_with_spin_orbit_coupling": {"fermi_level's_depth_eV": 0.0, "optical_mass_percent": 0}}, "band_at_the_fermi_surface": {"slope_over_the_undoped_band's": 1.0, "at_each_pair_of_k_points": [0.96, 0.97, 1.04, 1.0], "with_only_the_seven_nearest_put_down_to_the_array": 1.0, "with_the_array's_own_slowing": 0.84, "weight_kept_percent": 74, "on_the_dopant_percent": 7.2, "mostly_in_its_shell": "s", "on_the_replaced_atom_when_undoped_percent": 1.6}, "scattering_potential_for_electrons_eV_ang3": 40.0}, "TASK, a meta-GGA made for band gaps": {"k_mesh": "6×6×6, shifted off Γ", "spin": "It was run without spin.", "outcome": "Each dopant gives 1 free electron to the host's conduction band, or 7.7×10²⁰ cm⁻³.", "undoped_gap_eV": 1.024, "gap_change_eV": -0.089, "conduction_edge": {"shift_eV": -0.114, "weight_kept_percent": 82, "on_the_dopant_percent": 6.7, "split_between": [{"shift_eV": -0.114, "weight_percent": 82}, {"shift_eV": 0.066, "weight_percent": 11}]}, "valence_edge": {"shift_eV": -0.025, "weight_kept_percent": 99, "on_the_dopant_percent": 3.4}, "free_electrons": {"with_the_dopant": {"fermi_level_above_the_conduction_edge_eV": 0.226, "fermi_level_above_the_valence_edge_eV": 1.161, "optical_mass_in_electron_masses": 0.352, "unscreened_plasma_energy_eV": 1.74}, "undoped_in_a_uniform_background": {"gap_change_eV": -0.018, "fermi_level_above_the_conduction_edge_eV": 0.248, "optical_mass_in_electron_masses": 0.345, "unscreened_plasma_energy_eV": 1.76}, "undoped_with_rigid_bands": {"fermi_level_above_the_conduction_edge_eV": 0.247, "optical_mass_in_electron_masses": 0.346, "unscreened_plasma_energy_eV": 1.76, "states_at_the_fermi_level_per_eV_cm3": 5.8e+21}}, "band_at_the_fermi_surface": {"slope_over_the_undoped_band's": 0.98, "at_each_pair_of_k_points": [0.94, 0.95, 1.04, 0.98], "with_only_the_seven_nearest_put_down_to_the_array": 0.98, "with_the_array's_own_slowing": 0.8, "weight_kept_percent": 65, "on_the_dopant_percent": 8.4, "mostly_in_its_shell": "s", "on_the_replaced_atom_when_undoped_percent": 1.6}, "scattering_potential_for_electrons_eV_ang3": 58.0, "notes": ["The mass with the dopant is rough, and may change much with the cell, since the band keeps only 65% of its weight at the sampled k-points."]}, "LAK, a meta-GGA made for gaps and bonding": {"k_mesh": "6×6×6, shifted off Γ", "spin": "It was run without spin.", "outcome": "Each dopant gives 1 free electron to the host's conduction band, or 7.7×10²⁰ cm⁻³.", "undoped_gap_eV": 1.137, "gap_change_eV": -0.075, "conduction_edge": {"shift_eV": -0.094, "weight_kept_percent": 85, "on_the_dopant_percent": 6.5, "split_between": [{"shift_eV": -0.094, "weight_percent": 85}, {"shift_eV": 0.068, "weight_percent": 9}]}, "valence_edge": {"shift_eV": -0.019, "weight_kept_percent": 98, "on_the_dopant_percent": 3.5}, "free_electrons": {"with_the_dopant": {"fermi_level_above_the_conduction_edge_eV": 0.213, "fermi_level_above_the_valence_edge_eV": 1.275, "optical_mass_in_electron_masses": 0.379, "unscreened_plasma_energy_eV": 1.68}, "undoped_in_a_uniform_background": {"gap_change_eV": -0.004, "fermi_level_above_the_conduction_edge_eV": 0.233, "optical_mass_in_electron_masses": 0.372, "unscreened_plasma_energy_eV": 1.69}, "undoped_with_rigid_bands": {"fermi_level_above_the_conduction_edge_eV": 0.233, "optical_mass_in_electron_masses": 0.372, "unscreened_plasma_energy_eV": 1.69, "states_at_the_fermi_level_per_eV_cm3": 6.1e+21}}, "band_at_the_fermi_surface": {"slope_over_the_undoped_band's": 0.98, "at_each_pair_of_k_points": [0.94, 0.94, 1.04, 0.98], "with_only_the_seven_nearest_put_down_to_the_array": 0.98, "with_the_array's_own_slowing": 0.81, "weight_kept_percent": 68, "on_the_dopant_percent": 8.5, "mostly_in_its_shell": "s", "on_the_replaced_atom_when_undoped_percent": 1.6}, "scattering_potential_for_electrons_eV_ang3": 47.0, "notes": ["The mass with the dopant is rough, and may change much with the cell, since the band keeps only 68% of its weight at the sampled k-points."]}, "agreement": "The methods agree on the number of free carriers. At the undoped lattice the gap narrows in HSE06, r²SCAN, TASK and LAK. Against the rigid bands', the optical mass changes by no more than 8% in HSE06, r²SCAN, TASK and LAK."}, "run_times": ["PBEsol relaxation of a doped cell in VASP, 6 runs (64 atoms): 122 to 412 s each on 8 vCPUs (AMD EPYC, Intel Xeon).", "r²SCAN relaxation of a doped cell in VASP (64 atoms): 635 s on 16 vCPUs (AMD EPYC).", "r²SCAN relaxation of a doped cell in VASP (64 atoms): 1,091 s on 32 vCPUs (AMD EPYC).", "r²SCAN bands of the doped cell in VASP (64 atoms): 551 s on 16 vCPUs (AMD EPYC).", "r²SCAN stress of the doped cell in VASP (64 atoms): 710 s on 16 vCPUs (AMD EPYC).", "r²SCAN stress of the undoped cell in VASP (64 atoms): 514 s on 16 vCPUs (AMD EPYC).", "r²SCAN bands of the undoped cell in VASP (64 atoms): 481 s on 16 vCPUs (AMD EPYC).", "r²SCAN bands of the undoped cell with carriers in a uniform background in VASP (64 atoms): 470 s on 16 vCPUs (AMD EPYC).", "TASK bands of the doped cell in VASP (64 atoms): 687 s on 16 vCPUs (AMD EPYC).", "TASK bands of the undoped cell in VASP (64 atoms): 589 s on 16 vCPUs (AMD EPYC).", "TASK bands of the undoped cell with carriers in a uniform background in VASP (64 atoms): 476 s on 16 vCPUs (AMD EPYC).", "LAK bands of the doped cell in VASP (64 atoms): 767 s on 16 vCPUs (AMD EPYC).", "LAK bands of the undoped cell in VASP (64 atoms): 493 s on 16 vCPUs (AMD EPYC).", "LAK bands of the undoped cell with carriers in a uniform background in VASP (64 atoms): 545 s on 16 vCPUs (AMD EPYC).", "HSE06 bands of the doped cell in VASP (64 atoms): 2,373 s on 32 vCPUs (AMD EPYC).", "HSE06 bands of the undoped cell in VASP (64 atoms): 1,150 s on 32 vCPUs (AMD EPYC).", "HSE06 bands of the undoped cell with carriers in a uniform background in VASP (64 atoms): 1,272 s on 32 vCPUs (AMD EPYC)."]}